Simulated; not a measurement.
{"formula": "MgCrNi6", "space_group": "P4/mmm", "property": "relaxed structure and formation energy", "method": {"name": "r²SCAN", "program": "dft", "known_error": "On magnetic metals in our tests, it missed measured formation enthalpies by 0.08 eV per atom and volumes by 2% on average. Its competing phases and elements may have used any of our builds. Put on one zero, their energies agreed within 0.13 meV per atom in nine of ten, but about one magnetic run in fifty ended in another state."}, "notes": ["A learned potential took the relaxation's first steps, and DFT finished it. No distortion of lower symmetry was looked for, except any that an order of spins or orbitals brings, so the crystal may be unstable against one.", "The hull is built from a list of measured and predicted phases of these elements, in the same method. Most of those were relaxed by a learned potential and then loosely by DFT, which in a few left the potential's cell as it was.", "In our tests the cohesive energies of 22 transition metals missed by 0.4 eV per atom on average, and a compound carries its elements' errors in proportion.", "The states at the Fermi level are averaged over about 0.1 eV.", "A label such as Ni1 counts that element's sites, in the structure's order.", "Our list of phases has no other structure of this formula, so none was compared.", "r²SCAN puts the magnetic metals Cr, Fe and Co too low in energy beside many of their compounds, so one that has been made can seem unstable, most of all where that element is among its competing phases. In our tests, the formation energies of CoSb, Co₂P, Zr₂Co, HfCo₂, FeGe, FeSi and Cr₃Si lay about 0.1 to 0.2 eV per atom above measured ones, but those of Pt's alloys with Cr or Fe (CrPt₃, FePt, FePt₃ and Fe₃Pt) lay about as far below.", "r²SCAN can give a metal moments that are too large, or that the real one lacks, and can choose the wrong order."], "structure": {"cell": {"a": 3.558, "c": 7.124}, "sites": [["Mg", "1a", 0, 0, 0], ["Cr", "1b", 0, 0, 0.5], ["Ni", "1c", 0.5, 0.5, 0], ["Ni", "1d", 0.5, 0.5, 0.5], ["Ni", "4i", 0, 0.5, 0.259]], "relaxed_in": "r²SCAN", "before_relaxation": {"source": "a calculated one, made by putting other elements into a structure from the Materials Project or the Crystallography Open Database and relaxing it with the learned potential PET-OMat", "space_group": "P4/mmm", "cell": {"a": 3.57, "c": 7.163}, "sites": [["Mg", "1a", 0, 0, 0], ["Cr", "1b", 0, 0, 0.5], ["Ni", "1c", 0.5, 0.5, 0], ["Ni", "1d", 0.5, 0.5, 0.5], ["Ni", "4i", 0, 0.5, 0.264]]}}, "values": {"formation_energy_eV_per_atom": -0.015, "energy_above_hull_meV_per_atom": 48, "cohesive_energy_eV_per_atom": 4.15, "band_gap_eV": 0.0, "states_at_fermi_level_per_eV_per_atom": 0.96, "unenhanced_sommerfeld_coefficient_mJ_per_K2_per_mol_of_atoms": 2.27, "density_g_per_cm3": 7.89, "volume_Å3_per_atom": 11.27, "magnetic_order": "ferrimagnetic", "kind_of_order_is_decided_in_this_method": true, "net_moment_μB_per_formula_unit": 0.51, "dimensions_of_bonding": 3, "is_polar": false, "nearest_neighbours_Å": {"Cr–Ni": 2.47, "Ni–Ni": 2.47, "Mg–Ni": 2.52}, "neighbours": {"Mg": "12 Ni (4 at 2.52 and 8 at 2.56 Å) [cuboctahedron]", "Cr": "12 Ni (8 at 2.47 and 4 at 2.52 Å) [cuboctahedron]", "Ni1": "4 Mg at 2.52 Å and 8 Ni at 2.56 Å [cuboctahedron]", "Ni2": "8 Ni at 2.47 Å and 4 Cr at 2.52 Å [cuboctahedron]", "Ni3": "2 Cr at 2.47 Å, 8 Ni (2 at 2.47, 4 at 2.52 and 2 at 2.56 Å) and 2 Mg at 2.56 Å [cuboctahedron]"}, "shortest_distances_of_other_pairs_Å": {"Mg–Mg": 3.56, "Cr–Cr": 3.56, "Mg–Cr": 3.56}, "lowest_mixture_of_other_formulas": [{"formula": "Ni", "share_of_atoms": 0.5}, {"formula": "MgNi2", "space_group": "P6_3/mmc", "share_of_atoms": 0.375, "formation_energy_eV_per_atom": -0.167, "structure_is_from": "the Materials Project"}, {"formula": "Cr", "share_of_atoms": 0.125}], "energy_above_that_mixture_meV_per_atom": 48}, "notes_on_the_results": {"notes": ["The formation energy is relative to hcp Mg, antiferromagnetic bcc Cr and ferromagnetic fcc Ni."]}, "run_times": {"relaxation_and_ground_state": ["The learned potential PET-OMat, first guess at the structure, which DFT may not use (8 atoms): 9 s on 4 vCPUs (AMD EPYC).", "r²SCAN single point, 9 runs: from 9 s (8 atoms, 100 k-points, spin-polarised) to 57 s (16 atoms, 256 k-points, spin-polarised, light settings) on 4 vCPUs (AMD EPYC), summing to 3.5 min.", "r²SCAN single point, 5 runs (spin-polarised): from 18 s (16 atoms, 256 k-points, light settings) to 65 s (32 atoms, 242 k-points) on 16 vCPUs (AMD EPYC), summing to 2.8 min.", "r²SCAN relaxation, 3 runs (spin-polarised): from 10 s (8 atoms, 432 k-points, 6 steps) to 2.1 min (32 atoms, 128 k-points, 5 steps) on 16 vCPUs (AMD EPYC), summing to 3.2 min.", "r²SCAN single point with band energies (8 atoms, 968 k-points, bands at 234 k-points, spin-polarised): 14 s on 16 vCPUs (AMD EPYC).", "Together these used 1.9 vCPU-hours."]}}